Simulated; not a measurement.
{"formula": "C5H7N3O3", "space_group": "P2_1/c", "property": "Bader charges", "method": {"name": "r²SCAN+rVV10, with Bader's analysis of the density", "program": "our DFT code", "known_error": "In our tests on over 100 crystals, our DFT code's and VASP's mean charges of an element differed by 0.01 e in the median, and by about 0.3 e at most, in perchlorates, where our DFT code's match a calculation with all the electrons."}, "notes": ["Sites are numbered by element in the order of the structure's list, and are given only where an element's atoms differ by 0.05 e or more.", "A Bader charge is not an oxidation state: in a salt it's usually smaller, and in an alloy it also counts how the atoms share the space.", "Our own script averages the atoms' charges, and gives any maximum of the density on a bond between two like atoms of a non-metal or metalloid to those atoms.", "The remaining notes are on the crystal's structure and ground state.", "In a crystal of molecules, the gap in r²SCAN+rVV10 was typically 35 to 45% narrower than by G₀W₀ in our tests."], "values": {"mean_charges_e": {"C": 0.32, "H": 0.29, "O": -0.59, "N": -0.61}, "charges_of_unlike_sites_e": {"C1": 0.61, "C2": 0.02, "C3": 0.03, "C4": 0.46, "C5": 0.46, "H1": 0.5, "H2": 0.5, "H3": 0.11, "H4": 0.1, "H5": 0.13, "H6": 0.12, "H7": 0.54, "N1": -1.32, "N2": 0.88, "N3": -1.38}, "mean_basin_volumes_Å3": {"C": 9.7, "H": 4.3, "O": 16.1, "N": 11.8}}, "structure": {"cell": {"a": 9.192, "b": 6.729, "c": 10.547, "beta": 94.64}, "sites": [["C", "4e", 0.1317, 0.1143, 0.145], ["C", "4e", 0.1972, 0.0378, 0.2612], ["C", "4e", 0.2261, 0.1702, 0.0511], ["C", "4e", 0.3455, 0.0291, 0.2805], ["C", "4e", 0.3736, 0.1569, 0.0766], ["H", "4e", 0.0563, 0.7004, 0.456], ["H", "4e", 0.0804, 0.5914, 0.3096], ["H", "4e", 0.13, -0.0114, 0.3348], ["H", "4e", 0.1814, 0.2241, 0.9595], ["H", "4e", 0.4006, 0.5239, 0.8685], ["H", "4e", 0.4505, 0.1996, 0.0089], ["H", "4e", 0.4561, 0.579, 0.29], ["O", "4e", 0.1123, 0.6252, 0.0943], ["O", "4e", 0.2735, 0.5449, 0.2465], ["O", "4e", 0.3435, 0.6555, 0.0674], ["N", "4e", 0.0121, 0.6313, 0.3761], ["N", "4e", 0.2435, 0.6098, 0.1345], ["N", "4e", 0.4318, 0.0895, 0.1902]], "relaxed_in": "r²SCAN+rVV10", "starting_structure": "a measured one from the Crystallography Open Database"}, "ground_state": {"method": "r²SCAN+rVV10", "program": "our DFT code", "energy_above_hull_meV_per_atom": 359, "magnetic_order": "none"}, "notes_on_the_results": {"notes": ["The remaining notes are on the crystal's structure and ground state.", "Its volume ends 5% smaller than in the measured structure from which it began. The calculation leaves out thermal and zero-point expansion."]}, "run_times": {"this_property": ["Our DFT code, r²SCAN+rVV10 single point with Bader charges (72 atoms, 72 k-points): 38 s on 16 vCPUs (AMD EPYC)."]}}